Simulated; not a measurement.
{"formula": "ZrGeTe4", "space_group": "Cmc2_1", "property": "infrared spectrum", "method": {"name": "r²SCAN+rVV10, from the harmonic vibrations at Γ and the Born charges, with the response to a field in r²SCAN", "program": "dft", "known_error": "In our tests of r²SCAN on 200 measured infrared and Raman lines of 41 crystals, half of the frequencies were within 1.6% and nine in ten within 7%, soft ones worst, but no intensity was compared with a measurement."}, "notes": ["By symmetry, the optical modes are 6A2, seen in Raman spectra alone; and 11A1 + 5B1 + 11B2, seen in both Raman and infrared spectra.", "Only a few kinds of bond are examined in naming a mode's motion, so it may also stretch others.", "The lines are at their harmonic, transverse frequencies. Stability away from Γ wasn't calculated. Intensities are areas, averaged over directions and for a mole of the formula as it's written. A relative one has the largest as 100, and is null where symmetry forbids the line. Brackets give the direction of the field that is absorbed. Only the main shares of the kinetic energy are given.", "The values leave out spin–orbit coupling."], "caution": "The crystal's structure or ground state is in some doubt; see the notes after the results.", "structure": {"cell": {"a": 4.007, "b": 16.194, "c": 11.078}, "sites": [["Zr", "4a", 0, 0.1529, 0], ["Ge", "4a", 0, 0.2716, 0.1911], ["Te", "4a", 0, 0.1208, 0.7264], ["Te", "4a", 0, 0.2217, 0.4233], ["Te", "4a", 0, 0.3994, 0.6859], ["Te", "4a", 0, 0.4815, 0.4698]], "relaxed_in": "r²SCAN+rVV10", "starting_structure": "a measured one from the Crystallography Open Database"}, "values": {"infrared_active_lines": 27, "strongest_line_cm-1": 177, "its_intensity_km_per_mol": 251, "total_intensity_km_per_mol": 702, "highest_polar_longitudinal_frequency_cm-1": 240, "lines": [{"frequency_cm-1": 42, "symmetry": "A2", "relative_intensity": null, "raman_active": true, "kinetic_energy": "Te 85%, Zr 15%"}, {"frequency_cm-1": 43, "symmetry": "A1 (∥ c)", "relative_intensity": 1, "raman_active": true, "kinetic_energy": "Te 81%"}, {"frequency_cm-1": 53, "symmetry": "A2", "relative_intensity": null, "raman_active": true, "kinetic_energy": "Te 79%, Ge 21%"}, {"frequency_cm-1": 56, "symmetry": "A1 (∥ c)", "relative_intensity": 2, "raman_active": true, "kinetic_energy": "Te 83%"}, {"frequency_cm-1": 58, "symmetry": "B2 (∥ b)", "relative_intensity": 0, "raman_active": true, "kinetic_energy": "Te 97%"}, {"frequency_cm-1": 65, "symmetry": "B1 (∥ a)", "relative_intensity": 8, "raman_active": true, "kinetic_energy": "Te 96%"}, {"frequency_cm-1": 74, "symmetry": "A2", "relative_intensity": null, "raman_active": true, "kinetic_energy": "Te 87%"}, {"frequency_cm-1": 75, "symmetry": "B2 (∥ b)", "relative_intensity": 3, "raman_active": true, "kinetic_energy": "Te 84%"}, {"frequency_cm-1": 77, "symmetry": "B1 (∥ a)", "relative_intensity": 1, "raman_active": true, "kinetic_energy": "Te 77%, Ge 20%"}, {"frequency_cm-1": 83, "symmetry": "B2 (∥ b)", "relative_intensity": 0, "raman_active": true, "kinetic_energy": "Te 79%, Ge 16%"}, {"frequency_cm-1": 85, "symmetry": "A1 (∥ c)", "relative_intensity": 0, "raman_active": true, "kinetic_energy": "Te 81%, Ge 16%"}, {"frequency_cm-1": 87, "symmetry": "A2", "relative_intensity": null, "raman_active": true, "kinetic_energy": "Te 97%"}, {"frequency_cm-1": 87, "symmetry": "B1 (∥ a)", "relative_intensity": 7, "raman_active": true, "kinetic_energy": "Te 99%"}, {"frequency_cm-1": 92, "symmetry": "A1 (∥ c)", "relative_intensity": 0, "raman_active": true, "kinetic_energy": "Te 95%"}, {"frequency_cm-1": 99, "symmetry": "B2 (∥ b)", "relative_intensity": 2, "raman_active": true, "kinetic_energy": "Te 92%"}, {"frequency_cm-1": 103, "symmetry": "A1 (∥ c)", "relative_intensity": 0, "raman_active": true, "kinetic_energy": "Te 90%"}, {"frequency_cm-1": 110, "symmetry": "B2 (∥ b)", "relative_intensity": 0, "raman_active": true, "kinetic_energy": "Te 82%, Ge 17%"}, {"frequency_cm-1": 116, "symmetry": "B2 (∥ b)", "relative_intensity": 0, "raman_active": true, "kinetic_energy": "Te 95%"}, {"frequency_cm-1": 119, "symmetry": "A1 (∥ c)", "relative_intensity": 2, "raman_active": true, "kinetic_energy": "Te 97%"}, {"frequency_cm-1": 167, "symmetry": "B1 (∥ a)", "relative_intensity": 46, "raman_active": true, "kinetic_energy": "Zr 77%, Te 16%"}, {"frequency_cm-1": 168, "symmetry": "A2", "relative_intensity": null, "raman_active": true, "kinetic_energy": "Zr 80%, Te 17%"}, {"frequency_cm-1": 174, "symmetry": "B2 (∥ b)", "relative_intensity": 1, "raman_active": true, "kinetic_energy": "Te 44%, Ge 30%, Zr 26%", "motion": "stretches Ge–Te"}, {"frequency_cm-1": 175, "symmetry": "A1 (∥ c)", "relative_intensity": 71, "raman_active": true, "kinetic_energy": "Te 35%, Zr 34%, Ge 30%", "motion": "stretches Ge–Te"}, {"frequency_cm-1": 176, "symmetry": "A2", "relative_intensity": null, "raman_active": true, "kinetic_energy": "Ge 59%, Te 36%", "motion": "stretches Ge–Te"}, {"frequency_cm-1": 177, "symmetry": "B1 (∥ a)", "relative_intensity": 100, "raman_active": true, "kinetic_energy": "Ge 56%, Te 37%", "motion": "stretches Ge–Te"}, {"frequency_cm-1": 179, "symmetry": "A1 (∥ c)", "relative_intensity": 0, "raman_active": true, "kinetic_energy": "Te 65%, Zr 33%", "motion": "stretches Te–Te"}, {"frequency_cm-1": 185, "symmetry": "B2 (∥ b)", "relative_intensity": 1, "raman_active": true, "kinetic_energy": "Te 46%, Zr 44%"}, {"frequency_cm-1": 187, "symmetry": "A1 (∥ c)", "relative_intensity": 2, "raman_active": true, "kinetic_energy": "Ge 45%, Te 31%, Zr 24%", "motion": "stretches Ge–Te"}, {"frequency_cm-1": 201, "symmetry": "B2 (∥ b)", "relative_intensity": 4, "raman_active": true, "kinetic_energy": "Ge 39%, Te 36%, Zr 24%", "motion": "stretches Ge–Te"}, {"frequency_cm-1": 221, "symmetry": "A1 (∥ c)", "relative_intensity": 8, "raman_active": true, "kinetic_energy": "Te 48%, Zr 41%"}, {"frequency_cm-1": 221, "symmetry": "B2 (∥ b)", "relative_intensity": 9, "raman_active": true, "kinetic_energy": "Te 54%, Zr 35%"}, {"frequency_cm-1": 237, "symmetry": "B2 (∥ b)", "relative_intensity": 3, "raman_active": true, "kinetic_energy": "Ge 51%, Zr 34%, Te 15%"}, {"frequency_cm-1": 239, "symmetry": "A1 (∥ c)", "relative_intensity": 5, "raman_active": true, "kinetic_energy": "Ge 49%, Zr 31%, Te 19%", "motion": "stretches Ge–Te"}]}, "ground_state": {"method": "r²SCAN+rVV10", "program": "dft", "energy_above_hull_meV_per_atom": 0, "magnetic_order": "none"}, "notes_on_the_results": {"notes": ["The Born charges, as means over directions and each element's atoms, are 2.36 for Zr, 2.25 for Ge and −1.15 for Te. A line's dipole needn't follow from the mean Born charges, since their principal values run from 0.71 to 4.10 for Zr, from 1.35 to 3.01 for Ge and from −2.99 to 1.18 for Te.", "The remaining notes are on the crystal's structure and ground state.", "In r²SCAN+rVV10, a gap as narrow as this crystal's is often half the real one, or less."]}, "run_times": {"this_property": ["r²SCAN+rVV10 finite-difference Γ-point phonons with their ground state (12 atoms, 120 k-points): 5.0 min on 16 vCPUs (AMD EPYC).", "r²SCAN DFPT permittivity and Born charges with their ground state (12 atoms, 120 k-points, further k-points of its own for the field's response): 2.6 min on 16 vCPUs (AMD EPYC).", "Together these used 2.0 vCPU-hours."]}}